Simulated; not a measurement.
{"formula": "CsRb2CdH5", "space_group": "I4/mcm", "property": "point defect", "of": {"defect": "Li on Cd's site"}, "method": {"name": "HSE06 supercell at one k-point, with the atoms held where r²SCAN left them after a search in PBEsol, and corrected for its size", "program": "VASP 6.6.1, with our DFT code for the band gap and the permittivities, and pydefect 0.10.1 for the correction"}, "notes": ["Charges from +1 to −1 were calculated, in a supercell of 72 atoms whose images lie 11.4 Å apart. There, at one mean-value k-point, away from Γ, VASP relaxed twelve defect structures with PBEsol, and then, with r²SCAN, the best at each charge that the defect held. A relaxation stops, often at its first step in the second functional, once it is predicted to gain under 4 meV more in the first or 8 meV in the second, and that gain is counted. One that runs out of steps may have up to 50 meV left. The size correction (after Kumagai and Oba) uses a static permittivity of 7.4 to 8.1 by axis.", "This Li has no valence electron left to give once the defect's charge is −1, so at +1 the further holes are on the host's atoms. Only the nearest neighbours are listed, so longer bonds may be left out.", "The remaining notes are on the crystal's structure and ground state.", "The gap in r²SCAN is typically 20 to 30% too narrow, by our tests."], "caution": "Some of these results are doubtful; see the notes after them.", "values": {"host_band_gap_eV": 3.79, "stable_charges": [1, -1], "transition_levels": [{"charges": "+1/-1", "above_valence_band_eV": 1.6, "below_conduction_band_eV": 2.19}]}, "structure": {"cell": {"a": 8.079, "c": 12.334}, "sites": [["Cs", "4a", 0, 0, 0.25], ["Rb", "8h", 0.1804, 0.6804, 0], ["Cd", "4b", 0, 0.5, 0.25], ["H", "4c", 0, 0, 0], ["H", "16l", 0.1269, 0.6269, 0.3413]], "relaxed_in": "r²SCAN", "starting_structure": "a calculated one from the Alexandria database"}, "ground_state": {"method": "r²SCAN", "program": "our DFT code", "energy_above_hull_meV_per_atom": 0, "magnetic_order": "none"}, "notes_on_the_results": {"notes": ["VASP then ran HSE06 on four of the defect's structures and on the perfect cell, with the atoms held. Those are the states that were stable in r²SCAN or might become so, and the hybrid hasn't tested any other charge. The valence-band top is the perfect cell's highest level, moved by r²SCAN's step from its k-point to the true top, and the gap of 3.8 eV is HSE06's by our DFT code.", "As the Fermi level rises through the gap, the defect's charge goes from +1 to −1. (+1/−1) lies 1.60 eV above the valence-band top and 2.19 eV below the conduction-band bottom. It takes more than one electron at once (negative U), and there the charge 0 lies 0.36 eV higher.", "Counting from the valence-band top, the study from r²SCAN's energies, in the same gap, has (+1/−1) at 1.49 eV.", "At a charge of −1, it has 4 H at 1.92 Å, where Cd had 4 H at 1.84 Å. At a charge of +1, it has 2 H at 1.68 Å, where Cd had 4 H at 1.84 Å (of which 2 H are now 2.23 to 2.26 Å away), and lies 0.6 Å off the site, and 2 H atoms have moved 1.1 to 1.2 Å off their sites, and two H have formed a bond of 0.75 Å.", "HSE06 often makes so wide a gap too narrow, by a few tenths of an eV or, in the widest, by over 2 eV, so levels may lie further from one edge or both than is given, and one just inside the true gap may be missed."], "on_the_method": {"known_error": "Only two deep acceptors' levels were checked, which were 0.06 and 0.13 eV deeper than measured."}}, "run_times": {"this_property": ["Our DFT code, r²SCAN single point (18 atoms, 3×3×3 k-mesh): 7 s on 4 vCPUs (Intel Xeon).", "Our DFT code, HSE06 single point with band energies (18 atoms, 16 k-points, bands at 1 k-point): 44 s on 16 vCPUs (Intel Xeon).", "Our DFT code, r²SCAN single point with band energies (18 atoms, 75 k-points, bands at 4 k-points): 11 s on 4 vCPUs (Intel Xeon).", "Our DFT code, r²SCAN DFPT Γ-point phonons, permittivity and Born charges with their ground state (18 atoms, 3×3×3 k-mesh, further k-points of its own for the field's response): 42 s on 16 vCPUs (Intel Xeon).", "pydefect, finite-size charge corrections, 25 runs: 1 to 5 s each on 4 vCPUs, summing to 59 s.", "Its runs, timed or not, include those on the perfect crystal, and the semilocal search for the defect's structures."]}}